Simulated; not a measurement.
{"formula": "K2GaNpO6", "space_group": "Fm-3m", "property": "band gap", "method": {"name": "HSE06, without phonons or spin–orbit coupling, but for the values that name the coupling", "program": "dft", "known_error": "In our three tests on gaps that end in an empty f level, HSE06 without spin–orbit coupling lay 0 to 1.1 eV above the measured optical gap."}, "notes": ["The change that spin–orbit coupling makes to the gap is from HSE06 made self-consistent with it."], "values": {"band_gap_eV": 2.69, "gap_type": "direct", "valence_top_at": "Γ", "conduction_bottom_at": "Γ", "least_direct_gap_eV": 2.69, "band_gap_with_spin_orbit_eV": 2.31, "gap_type_with_spin_orbit": "indirect, but nearly direct", "least_direct_gap_with_spin_orbit_eV": 2.33}, "structure": {"cell": {"a": 8.052}, "sites": [["K", "8c", 0.25, 0.25, 0.25], ["Ga", "4a", 0, 0, 0], ["Np", "4b", 0.5, 0.5, 0.5], ["O", "24e", 0.2491, 0, 0]], "relaxed_in": "r²SCAN", "starting_structure": "a calculated one from the Alexandria database"}, "ground_state": {"method": "r²SCAN", "program": "dft", "energy_above_hull_meV_per_atom": 81, "band_gap_eV": 1.13, "band_gap_with_spin_orbit_eV": 0.81, "magnetic_order": "none"}, "run_times": {"this_property": ["HSE06 single point with band energies, 2 runs (10 atoms): 13 s (3×3×3 k-mesh, bands at 2 k-points) and 48 s (5×5×5 k-mesh, bands at 4 k-points) on 16 vCPUs (Intel Xeon).", "HSE06+SOC single point with band energies (10 atoms, 3×3×3 k-mesh, bands at 2 k-points): 76 s on 16 vCPUs (Intel Xeon).", "Together these used 37 vCPU-minutes."]}}